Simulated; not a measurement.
{"material": "amorphous C₄₈B₂₆N₂₆ at 3.254 g/cm³", "family": "covalent amorphous films", "design": {"base": "C", "second": "B", "second_percent": 26, "third": "N", "third_percent": 26, "fourth": null, "fourth_percent": 0, "packing": 91}, "nominal_atomic_percent": {"B": 26.0, "C": 48.0, "N": 26.0}, "method": "One cell of this glass, which learned potentials quenched from the melt and DFT then relaxed. One cell's values scatter about the glass's. Springs hindered gas molecules from forming while it was hot, and where there is Si they also hinder any O from bonding to C or H. The density is an input. So fast a quench leaves far more dangling bonds than a real film has, and the composition may really crystallise or unmix. VASP then calculated the cells in r²SCAN+rVV10 at one k-point, without spin. A cell counts as relaxed if no force is over 0.15 eV/Å. A learned potential proposes how the ions follow a strain or a field, and directions in which it slides are pinned. That can leave one cell's modulus a fifth too high. The moduli are Voigt's averages, an upper bound. Neighbours are counted within 0.4 Å of the sum of their covalent radii but not across four-membered rings, and their means are over the atoms other than hydrogen. The mean bond length averages each kind of bond's median, and leaves out bonds to hydrogen. The formation energy is from the elements' crystals and molecules, whose runs had their own cutoff and k-meshes, with no correction. The electrons' responses are plain r²SCAN's. The spectrum is of independent electrons on a finer mesh, with the empty bands raised by HSE06's shift. The index is at 633 nm, from ε∞ in a finite field, with that spectrum's dispersion. A defect's absorption can pull a cell's index below √ε∞.", "check_against_measurements": {"summary": "Against measurements on deposited films, at their measured densities, this method's mean error, and its root-mean-square error in a change, were: Young's modulus 15% high and 31% (9 cases, and 4 with no value); index 31% high and 76% (10 cases, and 7 with no value); dielectric constant κ 4% low and 23% (13 cases, and 1 with no value). Over amorphous materials of all sorts, they were 1% high and 2% for 50 bond lengths, and 1% high and 13% for 53 coordination numbers. The index did no better than predicting no change. No formation energy or thermal conductivity was compared.", "properties": {"Young's modulus": {"bar": "missed, with an error in a change of 31%, against a bar of 22% and 143% for predicting no change", "least_change_taken_as_resolved": "37%"}, "dielectric constant κ": {"bar": "missed, with an error in a change of 23%, against a bar of 15% and 40% for predicting no change", "least_change_taken_as_resolved": "27%"}, "mean bond length": {"bar": "missed, with an error in a change of 2.7% among films, against a bar of 2% and 22% for predicting no change", "least_change_taken_as_resolved": "4%"}, "mean coordination number": {"bar": "missed, with an error in a change of 13% (15% among films), against a bar of 10% and 69% for predicting no change", "least_change_taken_as_resolved": "17%"}}, "failed": {"refractive index": "an error in a change of 76%, against a bar of 3.5% and 18% for predicting no change"}}, "atoms_in_the_cell": {"B": 26, "C": 48, "N": 26}, "density_g_per_cm3": 3.254, "mean_coordination": 3.62, "mean_bond_length_angstrom": 1.505, "formation_energy_ev_per_atom": 0.107, "pressure_gpa": 26.052, "failures": ["It gave no elastic constants. The learned potential, which proposes the ions' moves, kept sliding into other minima."], "structure_from_the_learned_potential": {"cubic_cell_side_angstrom": 8.543, "positions_angstrom": {"B": [[4.791, 7.895, 1.614], [1.452, 0.427, 8.177], [1.642, 7.005, 6.623], [5.552, 3.45, 0.47], [7.173, 1.035, 4.827], [2.962, 0.866, 2.275], [4.016, 3.266, 4.989], [7.504, 5.631, 2.573], [6.359, 6.634, 8.248], [0.394, 0.66, 1.782], [6.367, 3.48, 4.451], [2.998, 4.933, 2.158], [1.153, 5.133, 0.708], [8.44, 7.168, 0.538], [6.435, 1.818, 2.038], [1.992, 4.569, 6.16], [4.907, 5.267, 3.494], [2.226, 7.309, 1.301], [1.218, 1.663, 3.846], [5.491, 7.877, 5.718], [1.671, 3.015, 2.276], [3.998, 3.619, 7.61], [4.425, 2.992, 2.659], [3.307, 2.35, 0.61], [7.89, 8.226, 6.914], [7.997, 2.819, 6.167]], "C": [[3.327, 0.213, 6.657], [7.182, 2.779, 7.579], [5.889, 4.978, 6.478], [0.621, 2.075, 6.748], [5.572, 7.478, 3.067], [6.898, 5.238, 7.664], [3.567, 7.352, 4.459], [0.07, 6.961, 6.346], [6.336, 1.124, 3.493], [4.886, 7.14, 7.599], [0.189, 0.768, 4.477], [3.707, 5.91, 4.266], [1.332, 5.88, 3.674], [5.901, 0.518, 1.345], [2.575, 5.137, 3.783], [4.815, 1.011, 3.941], [4.808, 8.083, 4.255], [8.179, 4.182, 5.491], [7.948, 8.092, 2.587], [7.059, 3.903, 8.453], [6.832, 4.79, 5.293], [6.552, 8.488, 2.644], [7.996, 3.488, 1.131], [1.801, 2.563, 7.449], [8.334, 5.679, 7.154], [0.019, 7.933, 3.967], [0.105, 3.951, 4.059], [5.982, 2.406, 6.697], [7.595, 1.553, 8.384], [6.123, 6.192, 3.51], [6.5, 0.554, 0.004], [6.938, 6.07, 4.601], [3.718, 6.205, 5.685], [5.009, 6.293, 6.393], [7.786, 7.192, 5.075], [2.464, 3.917, 4.7], [4.632, 5.55, 0.865], [5.346, 1.209, 7.608], [4.714, 8.505, 7.009], [2.282, 7.953, 4.364], [1.273, 7.244, 3.825], [0.131, 0.924, 7.481], [4.955, 6.84, 0.449], [7.112, 3.996, 2.256], [4.621, 2.25, 8.455], [1.97, 0.707, 4.824], [3.106, 1.095, 5.66], [1.383, 3.187, 3.91]], "N": [[0.428, 5.98, 8.347], [4.173, 1.775, 5.107], [7.867, 1.948, 1.234], [4.387, 5.344, 2.142], [6.712, 2.305, 5.473], [3.096, 3.37, 1.811], [0.507, 4.739, 6.371], [3.281, 8.149, 1.741], [2.152, 1.756, 8.446], [0.204, 5.242, 3.459], [7.927, 6.841, 1.851], [5.022, 3.643, 6.469], [7.482, 3.409, 3.475], [1.564, 1.414, 2.34], [4.94, 3.723, 3.929], [2.261, 8.142, 7.228], [7.19, 7.821, 8.192], [6.925, 8.283, 5.671], [2.534, 3.65, 7.232], [5.832, 3.218, 1.889], [4.038, 1.583, 2.89], [4.589, 4.528, 0.066], [2.216, 5.864, 1.273], [0.805, 3.84, 1.238], [1.018, 8.145, 0.812], [2.519, 5.941, 6.305]]}}, "structure_relaxed_by_dft": {"cubic_cell_side_angstrom": 8.543, "positions_angstrom": {"B": [[4.767, 7.93, 1.584], [1.377, 0.45, 8.163], [1.65, 7.019, 6.637], [5.34, 3.327, 0.524], [7.135, 1.038, 4.842], [2.94, 0.829, 2.323], [4.053, 3.278, 5.004], [7.488, 5.621, 2.603], [6.478, 6.61, 8.409], [0.38, 0.646, 1.775], [6.381, 3.515, 4.418], [3.026, 4.908, 2.171], [1.247, 5.054, 0.695], [0.119, 6.987, 0.679], [6.422, 1.82, 2.044], [2.013, 4.589, 6.157], [4.913, 5.261, 3.499], [2.272, 7.286, 1.265], [1.238, 1.646, 3.898], [5.503, 7.878, 5.707], [1.693, 2.973, 2.304], [3.976, 3.606, 7.592], [4.391, 2.958, 2.682], [3.208, 2.349, 0.623], [7.842, 8.23, 6.92], [8.123, 2.769, 5.897]], "C": [[3.327, 0.229, 6.679], [6.886, 2.783, 7.816], [5.909, 4.982, 6.488], [0.596, 2.091, 6.716], [5.584, 7.494, 3.12], [6.951, 5.24, 7.676], [3.578, 7.329, 4.534], [0.084, 6.974, 6.356], [6.303, 1.149, 3.5], [4.881, 7.143, 7.599], [0.057, 0.831, 4.371], [3.729, 5.902, 4.274], [1.348, 5.912, 3.644], [5.83, 0.539, 1.343], [2.591, 5.142, 3.772], [4.798, 1.022, 3.984], [4.797, 8.083, 4.272], [8.215, 4.198, 5.439], [7.922, 8.093, 2.564], [7.313, 3.928, 8.354], [6.847, 4.787, 5.28], [6.529, 8.498, 2.645], [8.054, 3.468, 1.112], [1.763, 2.57, 7.412], [8.368, 5.693, 7.149], [0.003, 7.947, 3.952], [0.144, 3.971, 3.998], [5.934, 2.449, 6.723], [7.496, 1.561, 8.407], [6.113, 6.198, 3.529], [6.4, 0.561, 8.525], [6.974, 6.077, 4.59], [3.724, 6.261, 5.69], [5.046, 6.293, 6.404], [7.806, 7.206, 5.071], [2.493, 3.924, 4.702], [4.681, 5.536, 0.868], [5.276, 1.215, 7.594], [4.701, 8.492, 6.983], [2.306, 7.97, 4.381], [1.287, 7.286, 3.81], [0.043, 0.965, 7.452], [5.021, 6.831, 0.457], [7.116, 4.011, 2.208], [4.493, 2.199, 8.429], [2.107, 0.751, 4.797], [3.148, 1.137, 5.699], [1.415, 3.182, 3.957]], "N": [[0.506, 5.901, 8.351], [4.253, 1.792, 5.153], [7.87, 1.921, 1.226], [4.418, 5.356, 2.13], [6.746, 2.326, 5.529], [3.102, 3.352, 1.828], [0.512, 4.723, 6.363], [3.292, 8.139, 1.736], [2.041, 1.792, 8.467], [0.233, 5.253, 3.411], [7.895, 6.814, 1.832], [5.006, 3.656, 6.454], [7.513, 3.384, 3.431], [1.551, 1.394, 2.368], [4.955, 3.724, 3.904], [2.241, 8.169, 7.253], [6.979, 7.873, 8.05], [6.917, 8.285, 5.646], [2.516, 3.663, 7.233], [5.867, 3.207, 1.844], [4.016, 1.559, 2.92], [4.618, 4.497, 0.072], [2.264, 5.846, 1.26], [0.856, 3.803, 1.3], [1.013, 8.139, 0.804], [2.53, 5.958, 6.331]]}}, "run_times": ["melt and quenches on learned NEPs in LAMMPS, and an anneal on PET-MAD-S 1.6, 6 runs (100 atoms): 7,917 to 11,044 s each on 4 vCPUs (AMD EPYC).", "r²SCAN+rVV10 relaxation in VASP, 6 runs (100 atoms): 300 to 1,656 s each on 16 vCPUs (AMD EPYC, Intel Xeon).", "r²SCAN response to a field in VASP, 4 runs (100 atoms): 526 to 1,107 s each on 16 vCPUs (AMD EPYC).", "r²SCAN+rVV10 force constants in VASP, 2 runs (100 atoms): 697 to 781 s each on 16 vCPUs (AMD EPYC).", "r²SCAN+rVV10 elastic constants in VASP, 5 runs (100 atoms): 429 to 1,327 s each on 16 vCPUs (AMD EPYC, Intel Xeon).", "HSE06 levels in VASP, 4 runs (100 atoms): 40 to 257 s each on 16 vCPUs (AMD EPYC, Intel Xeon).", "r²SCAN optical spectrum in VASP, 4 runs (100 atoms): 152 to 422 s each on 16 vCPUs (AMD EPYC).", "r²SCAN+rVV10 force constants in VASP, with no result, 2 runs: 364 to 405 s each on 16 vCPUs (AMD EPYC).", "r²SCAN+rVV10 elastic constants in VASP, with no result: 393 s on 16 vCPUs (AMD EPYC)."]}